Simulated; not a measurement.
{"formula": "RuO2F2", "space_group": "P4_12_12", "property": "band gap", "method": {"name": "HSE06, without phonons or spin–orbit coupling", "program": "dft", "known_error": "In our tests HSE06 closed several narrow gaps, of up to 0.3 eV, and an optical one of 0.75 eV. A zero can also be false where the real crystal has a lower symmetry."}, "notes": ["The calculation keeps the crystal's symmetry, so it could miss a gap that needs orbitals or charges to order, or atoms to pair."], "structure": {"cell": {"a": 5.141, "c": 8.988}, "sites": [["Ru", "4a", 0.1456, 0.1456, 0], ["O", "8b", 0.0534, 0.6922, 0.3587], ["F", "8b", 0.0808, 0.8332, 0.8995]], "relaxed_in": "r²SCAN", "starting_structure": "a calculated one from the Open Quantum Materials Database"}, "values": {"band_gap_eV": 0.0}, "ground_state": {"method": "r²SCAN", "program": "dft", "energy_above_hull_meV_per_atom": 99, "band_gap_eV": 0.0, "magnetic_order": "none"}, "run_times": {"this_property": ["HSE06 single point with band energies (20 atoms, 64 k-points, bands at 7 k-points): 66 s on 16 vCPUs (AMD EPYC).", "HSE06 single point (20 atoms, 64 k-points): 34 s on 16 vCPUs (AMD EPYC).", "Together these used 27 vCPU-minutes."]}}